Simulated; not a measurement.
{"formula": "Na2CrF4", "space_group": "P2_1/c", "property": "lattice thermal conductivity", "of": {"temperature_K": 600}, "method": {"name": "the phonons' Boltzmann equation with three-phonon, four-phonon and isotope scattering but none by spins, and wave-like tunnelling between branches, on forces from r²SCAN+U", "program": "The DFT code, phono3py 4.13 and FourPhonon 1.3, with our own scripts for the force constants", "known_error": "In our tests near 300 K, some in PBEsol, crystals that were too anharmonic for this method or had imaginary modes came out at 0.3 to 4 times the measured value."}, "notes": ["The forces are those of the ferromagnetic state that was calculated, at 0 K. Heat that the spins carry is left out, and so is their scattering of phonons. That scattering would lower the lattice's part, above all where the spins are disordered. In our test at 300 K, MnF₂, MnO and MnTe, and NiO and Fe₂O₃ with a U, came out at 0.7 to 1.4 times their measured conductivities, but Cr₂O₃ at 3.4 times.", "An element's sites are numbered in the order in which the structure lists them.", "Wavevectors q are in the reciprocal axes of the conventional cell.", "The remaining notes are on the crystal's structure and ground state.", "In our tests on five chlorides and bromides, the gap in r²SCAN with a U was up to 1.5 eV too narrow. We have tested no fluoride, whose gap may be several eV too narrow.", "r²SCAN+U can choose the wrong magnetic order, or give one to a crystal that really has none."], "caution": "Some of these results are doubtful; see the notes after them.", "values": {"conductivity_W_per_m_K": null}, "structure": {"cell": {"a": 3.357, "b": 9.36, "c": 5.641, "beta": 92.77}, "sites": [["Na", "4e", 0.4874, 0.1822, 0.5783], ["Cr", "2a", 0, 0, 0], ["F", "4e", 0.0072, 0.6958, 0.6321], ["F", "4e", 0.4307, 0.0486, 0.2416]], "relaxed_in": "r²SCAN+U (U = 1 eV on Cr)", "starting_structure": "a measured one from the Crystallography Open Database"}, "ground_state": {"method": "r²SCAN+U", "program": "dft", "energy_above_hull_meV_per_atom": 68, "magnetic_order": "ferromagnetic", "kind_of_order_is_decided_in_this_method": false}, "notes_on_the_results": {"notes": ["The conductivity isn't settled, since in displacements as large as thermal motion's at 600 K the cubic forces are 35.1% of the harmonic ones, and we trust force constants of the lattice at rest only up to 30%. The fitted force constants give no imaginary phonon.", "Its phonons' widths are on average 17.6% of their frequencies, counting none as over 100%, where we trust this perturbation theory only up to 8%. Without four-phonon scattering, whose calculated rates are unsure once they are so high, the mean width would be 9.1%. The solution itself came to 1.18 W/(m K), as a mean over directions. That and the figures below may be far off, and count as no values. In our tests, crystals that were too anharmonic mostly came out at 0.4 to 0.9 times their measured conductivities, but CuI at 4 times. The force constants were fitted to the forces in 100 randomly displaced supercells, with Born charges found by perturbation theory with PBEsol+U, on the crystal as relaxed in that, with a U of 2.8 eV on Cr.", "By direction, the solution came to 1.18 W/(m K) along a, 1.16 along b and 1.16 along c, and its principal values are 0.79, 1.16 and 1.58. The lowest lies 43° from c.", "The heat capacity is 3.17 MJ/(m³ K). In displacements as large as classical thermal motion's, the cubic forces are 35% of the harmonic ones. The strongest bonds set that figure, which says little of a loosely held atom. Over all the modes, most of which carry little heat, the phonons' widths are on average 17.6% of their frequencies, and would be 9.1% without four-phonon scattering. Four-phonon collisions make 28% of the scattering of those that carry the heat.", "Half of the heat is carried by phonons below 63 cm⁻¹, and nine tenths below 259, in a spectrum that reaches 545 and whose widest gap runs from 394 to 432. Half is carried by free paths of over 2.3 nm, in modes that hold 1.1% of the heat capacity. Half is carried by phonons that are faster than 2.6 km/s, and half by those that live longer than 0.84 ps. These medians follow whichever modes still carry the heat, so more scattering can raise them.", "By frequency, in steps of 50 cm⁻¹ from zero, the shares of the heat are 40, 30, 11, 5, 4, 3, 1, 1, 0 and 3%, with 2% above 500. By branch, counted from the lowest at each wavevector, the first 6 carry 19, 24, 20, 5, 5 and 2%, and the other 36 together 25%.", "These are the 8 modes with the largest shares of the heat on this mesh of 585 wavevectors, each with its number of equivalent wavevectors, its frequency, speed and lifetime, and their joint share: branch 3 at q = (0, 0, 1/9), ×2, 36 cm⁻¹, 5.5 km/s, 4.4 ps, 3.0%; branch 3 at q = (1/13, 0, 0), ×2, 39 cm⁻¹, 5.1 km/s, 3.6 ps, 2.6%; branch 2 at q = (1/13, 0, 0), ×2, 23 cm⁻¹, 3.0 km/s, 9.1 ps, 2.3%; branch 3 at q = (1/13, 1/5, 0), ×4, 54 cm⁻¹, 5.0 km/s, 1.6 ps, 1.8%; branch 3 at q = (0, 1/5, 1/9), ×4, 50 cm⁻¹, 5.1 km/s, 1.7 ps, 1.8%; branch 1 at q = (0, 1/5, 0), ×2, 19 cm⁻¹, 2.6 km/s, 10 ps, 1.7%; branch 2 at q = (0, 1/5, 0), ×2, 24 cm⁻¹, 3.3 km/s, 5.8 ps, 1.6%; branch 2 at q = (1/13, 0, −1/9), ×2, 26 cm⁻¹, 2.7 km/s, 9.6 ps, 1.5%. The modes nearest Γ also stand for the longer waves that the mesh misses, so their shares, and those of the lowest frequencies, depend on the mesh. The four-phonon rates are sampled at random, so the lifetime and share of a mode that is scattered mostly that way can be far off.", "It would be 26% higher without four-phonon scattering, the same with one isotope of each element, and the same by relaxation times, which treat every collision as resisting the flow. Tunnelling between modes gives 50% of it, or 0.59 W/(m K), which is left out of the shares of the heat above. Our own correction for the longest sound waves, which phono3py's mesh samples poorly, gives 6% of the conductivity. In grains of 100 nm, whose walls scatter every phonon, it is 1.14 W/(m K), or 97% as much. That includes 0.59 W/(m K) of tunnelling, which was calculated again with the walls' scattering added to the modes' widths. Of the heat in those grains, tunnelling aside, half is carried below 68 cm⁻¹ and nine tenths below 267, and the lowest three branches carry 60%. Tunnelling isn't calculated again for the mean values without four-phonon scattering and with one isotope of each element, but is held at 0.59 W/(m K).", "By the fitted force constants, the lowest optical mode at Γ is 85 cm⁻¹, moving the atoms mostly along c, with 47% of its kinetic energy on F (40% on F2), 43% on Cr and 11% on Na; and the lowest mode of the waves that double the cell, at q = (0, 1/2, 0), is 46 cm⁻¹, with 43% of its kinetic energy on F (23% on F1 and 20% on F2), 29% on Cr and 28% on Na. A mode can be low because its atoms are heavy, so these shares needn't show which atom is held most loosely.", "At 600 K its phonons are strongly damped. Heat then also shifts their frequencies, which is left out, and can change the value by a third or more.", "A separate calculation of its harmonic spectrum, by frozen waves, found no imaginary mode at its own wavevectors.", "The remaining notes are on the crystal's structure and ground state.", "The lowest calculated mixture of competing phases rests on the fitted energy of Cr, with which that metal's compounds are usually off by 0.1 eV for each of its atoms, and seldom by over 0.3. Alloys and other metal-rich compounds of Cr are left out in r²SCAN+U, and one of them might lower the mixture.", "The magnetic order is undecided, since the lowest states are too close to rank with confidence."]}, "run_times": {"this_property": ["Drawing of randomly displaced supercells: 3 s on 4 vCPUs (AMD EPYC).", "r²SCAN+U single point, 104 runs (spin-polarised): from 11 s (56 atoms, 4 k-points) to 38 s (70 atoms, 10 k-points) on 16 vCPUs (AMD EPYC), summing to 35 min.", "PBEsol+U single point, 4 runs (14 atoms, spin-polarised): from 7 s (36 k-points, light settings) to 13 s (48 k-points) on 4 vCPUs (AMD EPYC), summing to 36 s.", "PBEsol+U single point (14 atoms, 216 k-points, spin-polarised): 10 s on 16 vCPUs (AMD EPYC).", "PBEsol+U search for the lowest filling of the orbitals, 2 runs (14 atoms, 20 k-points, spin-polarised, light settings): 5 to 7 s each on 4 vCPUs (AMD EPYC).", "PBEsol+U relaxation (14 atoms, 48 k-points, spin-polarised, 5 steps): 9 s on 16 vCPUs (AMD EPYC).", "PBEsol+U single point with band energies, 2 runs (14 atoms, 216 k-points, spin-polarised): 11 s (bands at 25 k-points) and 21 s (bands at 129 k-points) on 16 vCPUs (AMD EPYC).", "PBEsol+U DFPT permittivity and Born charges with their ground state (14 atoms, 80 k-points, further k-points of its own for the field's response, spin-polarised): 29 s on 16 vCPUs (AMD EPYC).", "phono3py and FourPhonon, phonon Boltzmann transport with three-phonon scattering and randomly sampled four-phonon processes, after a fit of force constants to given forces (14 atoms, 585 three-phonon q-points): 6.0 min on 16 vCPUs (AMD EPYC).", "Together these used 11 vCPU-hours."]}}